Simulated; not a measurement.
{"formula": "Sc3Zn2Sn", "space_group": "Cmmm", "property": "electric field gradients and quadrupole couplings", "method": {"name": "r²SCAN", "program": "dft", "known_error": "In our tests on 74 crystals, 83 quadrupole couplings of various elements lay typically 10% from the measured ones, and within 25% four times in five, though small ones can be far off."}, "notes": ["The gradients are for atoms at rest. Vzz is the tensor's principal value of largest size. A coupling is the size of eQVzz/h, for the isotope's tabulated quadrupole moment Q (Stone, IAEA, INDC(NDS)-0833, 2021). A site's number counts its element's sites in the structure's order.", "Spin–orbit coupling is left out, which can move the gradients at and beside Sn. In our tests it moved some heavy elements' by next to nothing, and Bi's in Bi₂Se₃ by over half."], "caution": "Some of these results are doubtful; see the notes after them.", "structure": {"cell": {"a": 4.785, "b": 14.376, "c": 3.458}, "sites": [["Sc", "2a", 0, 0, 0], ["Sc", "4i", 0, 0.3268, 0], ["Zn", "4j", 0, 0.172, 0.5], ["Sn", "2c", 0.5, 0, 0.5]], "relaxed_in": "r²SCAN", "starting_structure": "a calculated one from the Alexandria database"}, "values": {"sites": {"Sc1": {"Vzz_1e21_V_per_m2": 0.22, "asymmetry": 0.79, "Vzz_axis": "along a", "isotope": "45Sc", "quadrupole_coupling_size_MHz": 1.16, "highest_NQR_line_MHz": 0.231}, "Sc2": {"Vzz_1e21_V_per_m2": -0.48, "asymmetry": 0.26, "Vzz_axis": "along a", "isotope": "45Sc", "quadrupole_coupling_size_MHz": 2.57, "highest_NQR_line_MHz": 0.547}, "Zn": {"Vzz_1e21_V_per_m2": -1.27, "asymmetry": 0.73, "isotope": "67Zn", "quadrupole_coupling_size_MHz": 3.75, "highest_NQR_line_MHz": 1.04}, "Sn": {"Vzz_1e21_V_per_m2": 5.9, "asymmetry": 0.97}}}, "ground_state": {"method": "r²SCAN", "program": "dft", "energy_above_hull_meV_per_atom": 91, "magnetic_order": "none"}, "notes_on_the_results": {"notes": ["At Zn and Sn, a coarser mesh of k-points may change the gradient by up to a quarter, or by 0.04 × 10²¹ V/m² where it is small.", "Where the asymmetry is near 1, Vzz's sign and axis say little."]}, "run_times": {"this_property": ["r²SCAN single point with electric field gradients, 2 runs (6 atoms): 14 s (1,650 k-points) and 18 s (3,264 k-points) on 16 vCPUs (AMD EPYC)."]}}